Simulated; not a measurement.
{"formula": "Li2SrUF8", "space_group": "I-4", "property": "orbital make-up of the electronic states", "method": {"name": "r²SCAN+U (U = 1 eV on uranium), with Löwdin's projections of the states", "program": "dft", "known_error": "We haven't tested it with a U on an f shell, and without a U another choice of orbitals often changes a share by 10 to 60% of itself, and typically moves a centre by 0.1 eV, or by 0.3 for an early metal's d and 0.7 for a metal's p."}, "notes": ["The DFT code projects the states on free atoms' orbitals, made orthogonal by Löwdin's method, and our own script averages over energy, so counts and shares are approximate.", "A shell's centre is the mean energy of the middle 80% of its filled states, over all its element's atoms, and its marks are the means around their 10% and 90% points. Its count includes its share of the bonds, so a formally empty shell has one too.", "What a shell has below the lowest energy that is counted, as in the 2s bands of N, O and F, is left out, so its count can be short.", "Energies are from the valence-band top, and states are counted down to −12 eV. A shell may have gaps between its marks, so its centre is a mean and needn't be a level. Weight in a distant band can pull a mark far out, and the centre too.", "The U lowers the filled states of the shell that it acts on and raises the empty ones, so these figures depend on its size.", "In reality the 5f states of U are much changed by spin–orbit coupling and by correlation, which are left out, so their figures are only a rough guide.", "The shares of the highest filled and the lowest empty state are means over any states that are degenerate with them. Those within 0.3 eV can differ, since a flatter band nearby can outweigh that state.", "The rest of the states lies in shells that aren't named, such as most elements' outer s, or in no orbital, as between the atoms. Most metals' empty p shells aren't projected on, so their neighbours' counts and shares take in part of that weight.", "The empty d shell of Sr is projected on for the shares, and not for the counts.", "The d shells of Sr and U are wide enough to take in part of the neighbours' states, so their weight in the filled states can be too high.", "The remaining notes are on the crystal's structure and ground state.", "The ground state's moments on uranium are the spins alone, without the orbital moments that spin–orbit coupling brings. The real moments on uranium, and their order, may be quite different, or they may vanish.", "In our tests on UO₂, CeO₂ and CeF₃, the gap in r²SCAN+U was about 1 to 3 eV too narrow (against the measured gaps in Chen and Kaltsoyannis, J. Phys. Chem. C 126, 11426, 2022; Lukens et al., Chemical Science, 2023; and Itoh et al., Journal of Luminescence, 2009).", "With spin–orbit coupling a gap in r²SCAN+U is usually too narrow, so it needn't be nearer the real one than the gap without.", "r²SCAN+U can choose the wrong magnetic order, or give one to a crystal that really has none."], "caution": "The crystal's structure or ground state is in some doubt; see the notes after the results.", "values": {"filled_shells": {"U 6d": {"electrons_per_atom": 1.1, "centre_eV": -5.57, "lower_mark_eV": -5.9, "upper_mark_eV": -4.8}, "U 5f": {"electrons_per_atom": 2.5, "centre_eV": -1.09, "lower_mark_eV": -4.9, "upper_mark_eV": 0.0}, "F 2p": {"electrons_per_atom": 5.6, "centre_eV": -4.49, "lower_mark_eV": -5.7, "upper_mark_eV": -3.6}}, "shares_within_0.3_eV_of_the_valence_band_top_percent": {"U 5f": 91, "F 2p": 7, "the rest": 1}, "shares_within_0.3_eV_of_the_conduction_band_bottom_percent": {"U 5f": 93, "F 2p": 5, "U 6d": 1, "the rest": 1}, "shares_of_the_highest_filled_state_percent": {"U 5f": 89, "F 2p": 9, "U 6d": 1, "the rest": 1}, "shares_of_the_lowest_empty_state_percent": {"U 5f": 93, "F 2p": 5, "U 6d": 1, "the rest": 1}, "other_spins_edge_below_the_valence_band_top_eV": 3.39, "other_spins_edge_above_the_conduction_band_bottom_eV": 1.01, "top_and_bottom_have_opposite_spins": false}, "structure": {"cell": {"a": 5.276, "c": 11.419}, "sites": [["Li", "2a", 0, 0, 0], ["Li", "2c", 0, 0.5, 0.25], ["Sr", "2b", 0, 0, 0.5], ["U", "2d", 0, 0.5, 0.75], ["F", "8g", 0.1416, 0.2716, 0.9123], ["F", "8g", 0.1658, 0.7788, 0.3205]], "relaxed_in": "r²SCAN+U (U = 1 eV on uranium)", "starting_structure": "a calculated one from the Alexandria database"}, "ground_state": {"method": "r²SCAN+U", "program": "dft", "energy_above_hull_meV_per_atom": 5, "magnetic_order": "ferromagnetic", "kind_of_order_is_decided_in_this_method": false}, "notes_on_the_results": {"notes": ["The remaining notes are on the crystal's structure and ground state.", "The magnetic order is undecided, since the lowest states are too close to rank with confidence.", "An order of the f orbitals strains the crystal by up to 0.4% and shifts atoms by up to 0.03 Å, which is averaged out in the structure that is given.", "The electrons with a U may settle in several states, and this is the lowest that a search found in this cell."]}, "run_times": {"this_property": ["r²SCAN+U single point with density of states, 2 runs (12 atoms, 150 k-points, 1,440-point k-mesh for the density of states, spin-polarised): 4.1 to 4.3 min each on 16 vCPUs (Intel Xeon).", "Of these, the runs added for the analysis of the shells (methods run: r²SCAN+U) used 68 vCPU-minutes.", "Of these, the runs added for the analysis of the band edges (methods run: r²SCAN+U) used 66 vCPU-minutes.", "A calculation may also rest on runs that weren't added for it."]}}